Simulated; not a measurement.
{"formula": "SnGeO4", "space_group": "Cmmm", "property": "Seebeck coefficient against doping and temperature", "of": {"carriers": "electrons"}, "method": {"name": "Boltzmann equation at a constant relaxation time, on r²SCAN's bands with spin–orbit coupling", "program": "The DFT code and BoltzTraP2 26.3.1"}, "notes": ["BoltzTraP2 interpolated the bands from 258 k-points that symmetry leaves distinct, and misses further points near the edges by about 1 meV.", "Each mass is that of one parabolic band with as many electrons and the same conductivity or Seebeck coefficient.", "The values without an axis are for grains of all orientations side by side.", "While one sign of carrier conducts, the coefficient depends on how the relaxation time changes with energy, and not on its length. The second set of values has scattering in proportion to the density of states, which in doped crystals missed measurements by more, nearly always falling short, and sometimes had the wrong sign.", "The highest power factor is sought among the dopings of 10¹⁷ to 10²¹ per cm³ that give the coefficient the carriers' own sign, and leave the Fermi level within 0.5 eV of the gap.", "Doping only moves the Fermi level in the static crystal's bands, which is crude at 10²¹ per cm³. Phonon drag and polarons are left out, and whether the crystal can be so doped or so heated isn't calculated.", "The remaining notes are on the crystal's structure and ground state.", "The gap of an oxide of Zn, Cd, In or tetravalent Sn in r²SCAN is often half the real one."], "caution": "Some of these results are doubtful; see the notes after them.", "values": {"net_doping_per_cm3": [1e+18, 1e+19, 1e+20, 1e+21], "seebeck_coefficient_microvolt_per_K": {"300 K": [-304, -129, -34, null], "600 K": [-394, -205, -66, null], "900 K": [-448, -255, -96, null]}, "seebeck_coefficient_with_scattering_by_density_of_states_microvolt_per_K": {"300 K": [-256, -93, -17, null], "600 K": [-344, -159, -37, null], "900 K": [-396, -205, -57, null]}, "seebeck_coefficient_by_axis_microvolt_per_K": {"a": {"300 K": [-305, -129, -34, null], "600 K": [-394, -205, -66, null], "900 K": [-448, -255, -96, null]}, "b": {"300 K": [-304, -128, -33, null], "600 K": [-394, -204, -66, null], "900 K": [-448, -254, -95, null]}, "c": {"300 K": [-304, -129, -34, null], "600 K": [-394, -205, -67, null], "900 K": [-449, -255, -96, null]}}, "conductivity_over_relaxation_time_1e18_per_ohm_m_s": {"300 K": [0.12, 1.2, 10, null], "600 K": [0.12, 1.2, 10, null], "900 K": [0.11, 1.1, 10, null]}, "conductivity_over_relaxation_time_by_axis_1e18_per_ohm_m_s": {"a": {"300 K": [0.12, 1.2, 10, null], "600 K": [0.11, 1.1, 10, null], "900 K": [0.11, 1.1, 10, null]}, "b": {"300 K": [0.11, 1.0, 9.1, null], "600 K": [0.1, 1.0, 8.9, null], "900 K": [0.098, 0.97, 8.8, null]}, "c": {"300 K": [0.14, 1.4, 12, null], "600 K": [0.13, 1.3, 12, null], "900 K": [0.13, 1.3, 12, null]}}, "fermi_level_above_the_conduction_band_bottom_eV": {"300 K": [-0.02, 0.06, 0.32, null], "600 K": [-0.11, 0.03, 0.31, null], "900 K": [-0.21, -0.02, 0.29, null]}, "conductivity_mass_in_electron_masses": {"300 K": [0.23, 0.24, 0.27, null], "600 K": [0.24, 0.24, 0.27, null], "900 K": [0.25, 0.25, 0.28, null]}, "seebeck_mass_in_electron_masses": {"300 K": [0.23, 0.23, 0.24, null], "600 K": [0.23, 0.23, 0.24, null], "900 K": [0.23, 0.24, 0.25, null]}, "highest_power_factor_over_relaxation_time_1e10_W_per_m_K2_s": {"300 K": 2.0, "600 K": 5.5, "900 K": 9.8}, "doping_at_that_power_factor_per_cm3": {"300 K": 9e+18, "600 K": 3e+19, "900 K": 5e+19}, "seebeck_coefficient_at_that_power_factor_microvolt_per_K": {"300 K": -134, "600 K": -134, "900 K": -133}, "gap_of_these_bands_eV": 1.84}, "structure": {"cell": {"a": 6.428, "b": 6.544, "c": 3.043}, "sites": [["Sn", "2a", 0, 0, 0], ["Ge", "2c", 0.5, 0, 0.5], ["O", "4h", 0.2084, 0, 0.5], ["O", "4i", 0, 0.3166, 0]], "relaxed_in": "r²SCAN", "starting_structure": "a calculated one from the Open Quantum Materials Database"}, "ground_state": {"method": "r²SCAN", "program": "dft", "energy_above_hull_meV_per_atom": 51, "magnetic_order": "none"}, "notes_on_the_results": {"notes": ["The bands have a gap of 1.84 eV, against a gap of 1.83 eV without spin–orbit coupling.", "Within 0.3 eV of their bottom, the conduction bands have minima at Γ (one valley).", "A null Seebeck coefficient at one doping is where the Fermi level would lie over 0.5 eV beyond the gap, which wasn't calculated.", "The remaining notes are on the crystal's structure and ground state.", "The crystal's relaxation began in space group P2/m with 6 atoms in the primitive cell, and ended within 0.03 Å of the higher symmetry of space group Cmmm."], "on_the_method": {"known_error": "In our only tests with gaps over 1 eV in r²SCAN, on three oxides and TiCoSb, whose gaps reach 2.2 eV, it fell short of all 14 measured coefficients, typically by a third."}}, "run_times": {"this_property": ["r²SCAN+SOC single point with band energies, 2 runs (6 atoms, 128 k-points): 7 s (bands at 168 k-points) and 8 s (bands at 62 k-points) on 16 vCPUs (AMD EPYC).", "r²SCAN+SOC single point with band energies (6 atoms, 128 k-points, bands at 48 k-points): 15 s on 4 vCPUs (AMD EPYC).", "BoltzTraP2, band interpolation and Boltzmann transport (6 atoms, 4 bands, 258 irreducible k-points): 7 s on 4 vCPUs (Intel Xeon).", "BoltzTraP2, band interpolation and search for valleys (6 atoms, 4 bands, 258 irreducible k-points): 4 s on 4 vCPUs (Intel Xeon).", "Together these used 5.7 vCPU-minutes."]}}